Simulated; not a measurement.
{"formula": "BaCaEuSb2", "space_group": "Cmc2_1", "property": "band gap", "method": {"name": "HSE06, without phonons or spin–orbit coupling", "program": "our DFT code", "known_error": "In our tests on three rock-salt chalcogenides of divalent europium, HSE06's gap was 1 to 1.5 eV narrower than the measured one, and we have no test on its other compounds."}, "notes": ["The least direct gap is taken within one spin.", "With divalent europium this gap depends on the code: VASP's is usually about 0.3 eV narrower than our DFT code's.", "HSE06 with spin–orbit coupling isn't set up here for magnets.", "Spin–orbit coupling, which is left out, may change this gap.", "Coordinates of k are in the reciprocal axes of the conventional cell.", "The remaining notes are on the crystal's structure and ground state.", "r²SCAN can make the volume of a compound of divalent Eu 5% too small."], "caution": "The crystal's structure or ground state is in some doubt; see the notes after the results.", "structure": {"cell": {"a": 5.081, "b": 19.473, "c": 7.461}, "sites": [["Ba", "4a", 0, 0.196, 0], ["Ca", "4a", 0, 0.4017, 0.096], ["Eu", "4a", 0, 0.0217, 0.2835], ["Sb", "4a", 0, 0.1732, 0.5008], ["Sb", "4a", 0, 0.4391, 0.5089]], "relaxed_in": "r²SCAN+rVV10", "starting_structure": "a calculated one from the Open Quantum Materials Database"}, "values": {"band_gap_eV": 0.37, "gap_type": "indirect", "valence_top_at": "Γ", "conduction_bottom_at": "zone-boundary point k = (0, 1, 0)", "least_direct_gap_eV": 0.59, "least_direct_gap_at": "zone-boundary point k = (0, 1, 0)", "band_gap_with_spin_orbit_eV": null}, "ground_state": {"method": "r²SCAN+rVV10", "program": "our DFT code", "energy_above_hull_meV_per_atom": 15, "band_gap_eV": 0.0, "band_gap_with_spin_orbit_eV": 0.0, "magnetic_order": "ferromagnetic", "kind_of_order_is_decided_in_this_method": false}, "notes_on_the_results": {"notes": ["Both edges belong to the majority spin.", "The remaining notes are on the crystal's structure and ground state.", "The magnetic order is undecided, since the lowest states are too close to rank with confidence.", "r²SCAN puts europium's filled 4f states too high, which often closes a gap, and then makes its magnetic order unreliable. In that functional the crystal's electrons nearly fill whole bands, so the real one may well be a semiconductor.", "Spin–orbit coupling takes the ground state's density of states at the Fermi level from 0.05 to 0.49 per eV per atom.", "r²SCAN+rVV10 can choose the wrong magnetic order in a metal."]}, "run_times": {"this_property": ["Our DFT code, HSE06 single point with band energies, 2 runs (10 atoms, 48 k-points, bands at 4 k-points, spin-polarised): 2.5 min each on 16 vCPUs (Intel Xeon).", "Our DFT code, HSE06 single point with band energies (10 atoms, 48 k-points, bands at 4 k-points, spin-polarised): 93 s on 32 vCPUs (Intel Xeon).", "Our DFT code, PBEsol+U single point, 2 runs (10 atoms, 6 k-points, spin-polarised): 14 to 15 s each on 4 vCPUs (Intel Xeon).", "Our DFT code, PBEsol+U search for the lowest filling of the orbitals (10 atoms, 6 k-points, spin-polarised, light settings): 41 s on 4 vCPUs (Intel Xeon).", "Together these used 2.3 vCPU-hours."]}}